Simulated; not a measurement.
{"formula": "Mg2PtSi", "space_group": "P6_3/mmc", "property": "Seebeck coefficient against doping and temperature", "of": {"carriers": "holes"}, "method": {"name": "Boltzmann equation at a constant relaxation time, on r²SCAN's bands with spin–orbit coupling", "program": "The DFT code and BoltzTraP2 26.3.1", "known_error": "In our tests on six undoped semimetals at 300 K, it had the wrong sign in four, and missed the measured coefficients by 9 to 177 μV/K. In later tests with the DFT code on ScAs and WSi₂, whose bands overlap by over 1 eV, it had the right signs, and missed their small coefficients by up to 7 μV/K. Our only test on a doped crystal whose bands overlap by over 0.1 eV in r²SCAN was Cu₃SbSe₄, which is really a semiconductor, and there it missed measured coefficients by up to 340 μV/K. Our checks add no k-points between the lines that a note describes, so a value can occasionally be off by several times what they show, above all where many bands cross near an edge, as in a supercell."}, "notes": ["Each mass is that of one parabolic band with as many holes and the same conductivity or Seebeck coefficient. Those are of the holes alone, and count the undoped crystal's own among them.", "The values without an axis are for grains of all orientations side by side.", "While one sign of carrier conducts, the coefficient depends on how the relaxation time changes with energy, and not on its length. The second set of values has scattering in proportion to the density of states, which in doped crystals missed measurements by more, nearly always falling short, and sometimes had the wrong sign. Among undoped semimetals it had the measured sign in CoSi, NbP, NbAs, TaAs and ScAs, but on r²SCAN's bands not in Fe₂VAl.", "Doping only moves the Fermi level in the static crystal's bands, which is crude at 10²¹ per cm³. Phonon drag and polarons are left out, and whether the crystal can be so doped or so heated isn't calculated."], "caution": "Some of these results are doubtful; see the notes after them.", "values": {"net_doping_per_cm3": [1e+18, 1e+19, 1e+20, 1e+21], "seebeck_coefficient_microvolt_per_K": {"300 K": [1, 1, 1, 2], "600 K": [2, 2, 2, 3], "900 K": [2, 2, 2, 4]}, "seebeck_coefficient_with_scattering_by_density_of_states_microvolt_per_K": {"300 K": [12, 12, 11, 9], "600 K": [24, 23, 23, 18], "900 K": [32, 32, 31, 26]}, "seebeck_coefficient_by_axis_microvolt_per_K": {"a": {"300 K": [3, 3, 3, 3], "600 K": [6, 6, 6, 6], "900 K": [8, 8, 8, 8]}, "c": {"300 K": [-22, -22, -22, -21], "600 K": [-50, -50, -49, -44], "900 K": [-77, -77, -76, -70]}}, "conductivity_over_relaxation_time_1e18_per_ohm_m_s": {"300 K": [380, 380, 380, 390], "600 K": [380, 380, 380, 390], "900 K": [390, 390, 390, 390]}, "conductivity_over_relaxation_time_by_axis_1e18_per_ohm_m_s": {"a": {"300 K": [530, 530, 530, 550], "600 K": [530, 530, 530, 550], "900 K": [530, 530, 540, 550]}, "c": {"300 K": [79, 79, 77, 61], "600 K": [82, 82, 80, 63], "900 K": [87, 87, 85, 66]}}, "undoped_seebeck_coefficient_microvolt_per_K": {"300 K": 1, "600 K": 2, "900 K": 2}, "undoped_seebeck_coefficient_with_scattering_by_density_of_states_microvolt_per_K": {"300 K": 12, "600 K": 24, "900 K": 32}, "undoped_seebeck_coefficient_by_axis_microvolt_per_K": {"a": {"300 K": 3, "600 K": 6, "900 K": 8}, "c": {"300 K": -22, "600 K": -50, "900 K": -77}}, "undoped_conductivity_over_relaxation_time_1e18_per_ohm_m_s": {"300 K": 380, "600 K": 380, "900 K": 390}, "undoped_conductivity_over_relaxation_time_by_axis_1e18_per_ohm_m_s": {"a": {"300 K": 530, "600 K": 530, "900 K": 530}, "c": {"300 K": 79, "600 K": 82, "900 K": 87}}, "undoped_carriers_of_each_sign_per_cm3": {"300 K": 3.1e+21, "600 K": 3.1e+21, "900 K": 3.2e+21}, "fermi_level_below_the_valence_band_top_eV": {"300 K": [1.13, 1.13, 1.14, 1.22], "600 K": [1.14, 1.14, 1.15, 1.23], "900 K": [1.15, 1.15, 1.16, 1.23]}, "conductivity_mass_in_electron_masses": {"300 K": [0.37, 0.37, 0.37, 0.38], "600 K": [0.37, 0.37, 0.37, 0.38], "900 K": [0.37, 0.37, 0.37, 0.38]}, "seebeck_mass_in_electron_masses": {"300 K": [0.55, 0.55, 0.55, 0.53], "600 K": [0.55, 0.55, 0.55, 0.53], "900 K": [0.55, 0.55, 0.55, 0.53]}, "highest_power_factor_over_relaxation_time_1e10_W_per_m_K2_s": {"300 K": null, "600 K": 0.33, "900 K": 0.5}, "doping_at_that_power_factor_per_cm3": {"300 K": null, "600 K": 1e+21, "900 K": 1e+21}, "seebeck_coefficient_at_that_power_factor_microvolt_per_K": {"300 K": null, "600 K": 3, "900 K": 4}, "overlap_of_these_bands_eV": 2.22}, "structure": {"cell": {"a": 4.274, "c": 8.521}, "sites": [["Mg", "4f", "1/3", "2/3", 0.5848], ["Pt", "2c", "1/3", "2/3", 0.25], ["Si", "2b", 0, 0, 0.25]], "relaxed_in": "r²SCAN", "starting_structure": "a measured one from the Crystallography Open Database"}, "ground_state": {"method": "r²SCAN", "program": "dft", "energy_above_hull_meV_per_atom": 0, "magnetic_order": "none"}, "notes_on_the_results": {"notes": ["The undoped crystal's own electrons and holes change the coefficient by 10 μV/K or more up to 10²¹ per cm³ at 300 K, up to 10²¹ at 600 K and up to 10²¹ at 900 K, and the second set's often at heavier doping and lower temperature too. Those values hang on the overlap, and on giving electrons and holes the same relaxation time.", "The bands have an overlap of 2.22 eV, against an overlap of 2.24 eV without spin–orbit coupling. A narrow gap or an overlap can change much with the method, and these results with it.", "Within 0.3 eV of their top, the valence bands have maxima at a point near k = (0, 0, 0.33) (2 valleys) and at a point near k = (0.02, 0, 0) (one valley, 0.28 eV lower). Here k is in the reciprocal axes of the conventional cell. Valleys with a barrier of under 15 meV between them count as one. Where two bands cross, the interpolation can make the crossing look like a valley.", "The sums count the calculated bands' states within 1.2 eV of the band edges, with BoltzTraP2's limit on the Fermi function's argument (fd._FD_XMAX) set to 60. For the second set, our script finds the mean squared velocity at each energy in bins of 0.005 meV, on up to eight randomly shifted k-meshes.", "BoltzTraP2 interpolated the bands from 3,680 k-points that symmetry leaves distinct, and misses further points in and around the overlap by about 2 meV. The crystal's lattice planes lie up to 8.5 Å apart, so each k-point near a band edge was put on a line of 20 across the zone, at right angles to those planes. As a check, the sums were repeated with lines of half as many, and with a Fourier series that is smoother from one line to the next, and on a coarser mesh of the interpolated bands, each time with other random shifts. That changes the given tables of Seebeck coefficients and conductivities by 2% or less, with a coefficient's size taken as at least 86 μV/K and at most 500. Any that it changes by over 5%, or doesn't give, is null, as is an axis's coefficient wherever its conductivity is. So is any mass or power factor that rests on one, or itself changes by over 10%, or whose best doping isn't settled.", "If the real crystal has a gap, even HSE06 may leave it too narrow or closed, since the structure was relaxed without one, which can move the bonds that set it.", "The undoped values hang on the overlap, and the coefficient above all on the assumption that electrons and holes have the same relaxation time.", "The highest power factor is sought among the dopings of 10¹⁷ to 10²¹ per cm³ that give the coefficient the carriers' own sign, and leave the Fermi level within 0.5 eV of the overlap. At 600 and 900 K it is still rising at one of those limits. At 600 and 900 K its coefficient is under 100 μV/K in size, so the carriers' own conduction of heat would leave a poor thermoelectric."]}, "run_times": {"this_property": ["r²SCAN+SOC single point with band energies, 4 runs (8 atoms, 500 k-points): from 11 s (bands at 36 k-points) to 30 s (bands at 244 k-points) on 16 vCPUs (AMD EPYC), summing to 87 s.", "r²SCAN+SOC single point with band energies, 12 runs (8 atoms, 500 k-points): from 68 s (bands at 247 k-points) to 3.7 min (bands at 248 k-points) on 4 vCPUs (Intel Xeon), summing to 30 min.", "BoltzTraP2, band interpolation and Boltzmann transport, 3 runs (8 atoms, 9 bands): from 4.1 min (3,100 irreducible k-points) to 6.9 min (3,680 irreducible k-points) on 16 vCPUs (AMD EPYC), summing to 16 min.", "BoltzTraP2, band interpolation and Boltzmann transport (8 atoms, 9 bands, 3,680 irreducible k-points): 3.3 min on 4 vCPUs (AMD EPYC).", "BoltzTraP2, band interpolation and search for valleys (8 atoms, 9 bands, 716 irreducible k-points): 38 s on 4 vCPUs (Intel Xeon).", "Together these used 6.9 vCPU-hours."]}}